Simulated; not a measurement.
{"formula": "C10H14N3NaO5S", "space_group": "P-1", "property": "one free layer's structure and bands, and the energy to peel it off the crystal", "method": {"name": "r²SCAN+rVV10, with HSE06 for the gap that is marked so", "program": "dft", "known_error": "In our tests its exfoliation energies lay within the wide scatter of measurements for three crystals and 35% under the one measurement for a fourth, the gaps of 11 monolayers were on average a fifth narrower than tunnelling spectra give on a substrate (which itself narrows them), and the ionisation energies of three dichalcogenides were within 0.15 eV of the usual values on a substrate, so that with the narrow gaps their affinities came out 0.4 to 0.6 eV too large, while wide-gap BN's ionisation energy was 1.5 eV too small. Those tests were all without HSE06."}, "notes": ["Energies are for each Å² that the layer has in the crystal.", "The layers touch through hydrogen atoms and may be held by hydrogen bonds, which hold none of the crystals in our tests.", "Here k is in the reciprocal vectors of the layer's cell.", "The layer's values leave out spin–orbit coupling.", "The shortest contact between the crystal's layers is O–H.", "The layer was relaxed with about 14 Å of vacuum between its images, keeping its symmetry, and wasn't tested for distortions or unstable vibrations. Its cell is converged to about 0.3% by its stress, with any steps made between relaxations in fixed cells.", "The space group and the ground state are the bulk crystal's, as are the sizes of the errors in the later notes, though their warnings about the method hold for the layer too.", "The remaining notes are on the crystal's structure and ground state.", "The gap in r²SCAN+rVV10 is typically 20 to 30% too narrow, by our tests."], "caution": "Some of these results are doubtful; see the notes after them.", "structure": {"free_layer": {"layer_group_in_its_standard_setting": "p-1", "cell": {"a": 6.623, "b": 15.732, "gamma": 93.44}, "columns": ["element", "x", "y", "height_Å"], "atoms": [["Na", 0.0, 0.0, 0.0], ["Na", 0.5, 0.0, 0.0], ["C", 0.6532, 0.8968, -2.54], ["C", 0.4846, 0.5757, -2.139], ["C", 0.4134, 0.492, -2.022], ["C", 0.7656, 0.6881, -1.859], ["C", 0.6851, 0.6008, -1.792], ["C", 0.5403, 0.4303, -1.553], ["C", 0.8111, 0.5382, -1.358], ["C", 0.7416, 0.4536, -1.241], ["C", 0.575, 0.2878, -0.903], ["C", 0.4568, 0.2021, -0.797], ["C", 0.5432, 0.7979, 0.797], ["C", 0.425, 0.7122, 0.903], ["C", 0.2584, 0.5464, 1.241], ["C", 0.1889, 0.4618, 1.358], ["C", 0.4597, 0.5697, 1.553], ["C", 0.3149, 0.3992, 1.792], ["C", 0.2344, 0.312, 1.859], ["C", 0.5866, 0.508, 2.022], ["C", 0.5154, 0.4243, 2.139], ["C", 0.3468, 0.1032, 2.54], ["O", 0.2396, 0.0233, -1.734], ["O", 0.4542, 0.3507, -1.44], ["O", 0.283, 0.1925, -1.283], ["O", 0.0535, 0.8536, -0.249], ["O", 0.5522, 0.1454, -0.222], ["O", 0.4478, 0.8546, 0.222], ["O", 0.9465, 0.1464, 0.249], ["O", 0.717, 0.8075, 1.283], ["O", 0.5458, 0.6493, 1.44], ["O", 0.7604, 0.9767, 1.734], ["N", 0.4642, 0.8837, -2.983], ["N", 0.6595, 0.7493, -2.252], ["N", 0.7567, 0.8282, -2.243], ["N", 0.2433, 0.1718, 2.243], ["N", 0.3405, 0.2507, 2.252], ["N", 0.5358, 0.1163, 2.983], ["H", 0.3785, 0.9348, -2.955], ["H", 0.3989, 0.8244, -2.881], ["H", 0.3862, 0.6231, -2.506], ["H", 0.2591, 0.4719, -2.282], ["H", 0.114, 0.0114, -2.227], ["H", 0.8914, 0.838, -1.738], ["H", 0.2588, 0.0863, -1.702], ["H", 0.923, 0.7007, -1.546], ["H", 0.707, 0.2792, -1.54], ["H", 0.9673, 0.5561, -1.104], ["H", 0.8439, 0.4069, -0.908], ["H", 0.0361, 0.1731, -0.423], ["H", 0.3711, 0.6937, -0.098], ["H", 0.1966, 0.8454, -0.017], ["H", 0.8034, 0.1546, 0.017], ["H", 0.6289, 0.3063, 0.098], ["H", 0.9639, 0.8269, 0.423], ["H", 0.1561, 0.5931, 0.908], ["H", 0.0328, 0.4439, 1.104], ["H", 0.2929, 0.7208, 1.54], ["H", 0.077, 0.2993, 1.546], ["H", 0.7412, 0.9137, 1.702], ["H", 0.1086, 0.162, 1.738], ["H", 0.886, 0.9886, 2.227], ["H", 0.7409, 0.5281, 2.282], ["H", 0.6138, 0.3769, 2.506], ["H", 0.6011, 0.1756, 2.881], ["H", 0.6215, 0.0652, 2.955], ["S", 0.7617, 0.9968, -2.379], ["S", 0.2383, 0.0032, 2.379]], "relaxed_in": "r²SCAN+rVV10"}, "bulk_crystal": {"cell": {"a": 6.65, "b": 7.453, "c": 13.96, "alpha": 97.75, "beta": 93.67, "gamma": 112.21}, "sites": [["Na", "1a", 0, 0, 0], ["Na", "1c", 0, 0.5, 0], ["C", "2i", 0.0904, 0.2943, 0.4868], ["C", "2i", 0.1115, 0.156, 0.6394], ["C", "2i", 0.1714, 0.343, 0.4011], ["C", "2i", 0.192, 0.2127, 0.5496], ["C", "2i", 0.2637, 0.823, 0.2013], ["C", "2i", 0.294, 0.5536, 0.8187], ["C", "2i", 0.3599, 0.3149, 0.3763], ["C", "2i", 0.375, 0.1797, 0.5221], ["C", "2i", 0.3722, 0.6485, 0.731], ["C", "2i", 0.46, 0.2306, 0.437], ["O", "2i", 0.1367, 0.9463, 0.8503], ["O", "2i", 0.1352, 0.5819, 0.851], ["O", "2i", 0.2302, 0.3313, 0.0159], ["O", "2i", 0.3872, 0.4507, 0.8511], ["O", "2i", 0.4327, 0.3731, 0.2928], ["N", "2i", 0.0477, 0.8062, 0.3282], ["N", "2i", 0.1097, 0.8704, 0.2438], ["N", "2i", 0.3586, 0.7265, 0.2484], ["H", "2i", 0.0547, 0.683, 0.4939], ["H", "2i", 0.0303, 0.9432, 0.2092], ["H", "2i", 0.091, 0.4022, 0.3512], ["H", "2i", 0.1193, 0.8076, 0.8445], ["H", "2i", 0.192, 0.08, 0.6794], ["H", "2i", 0.2942, 0.0203, 0.8692], ["H", "2i", 0.2412, 0.575, 0.67], ["H", "2i", 0.2947, 0.3671, 0.956], ["H", "2i", 0.2918, 0.6745, 0.307], ["H", "2i", 0.3516, 0.3929, 0.0679], ["H", "2i", 0.3989, 0.8043, 0.747], ["H", "2i", 0.3973, 0.7961, 0.5816], ["H", "2i", 0.454, 0.1142, 0.5688], ["H", "2i", 0.4502, 0.6611, 0.2133], ["S", "2i", 0.3345, 0.8914, 0.0928]], "relaxed_in": "r²SCAN+rVV10", "starting_structure": "a measured one from the Crystallography Open Database"}}, "values": {"exfoliation_energy_meV_per_Å2": null, "exfoliation_energy_without_relaxing_the_layer_meV_per_Å2": 30.1, "layer_band_gap_eV": null, "layer_spacing_in_the_crystal_Å": 5.34, "shortest_contact_between_layers_Å": 1.81}, "ground_state": {"method": "r²SCAN+rVV10", "program": "dft", "energy_above_hull_meV_per_atom": 175, "magnetic_order": "none"}, "notes_on_the_results": {"notes": ["As the free layer relaxes it breaks or forms bonds (H–Na goes from 2.95 to 2.35 Å), so it's no longer the crystal's layer. So the relaxed layer's figures are unreliable, and none is given as a value. Its structure is given as its runs left it.", "The layer changes its shape when it's freed, with atoms moving by up to 1.3 Å.", "The layer's gap comes out indirect, with its valence top at k = (0.5, −0.5) and its conduction bottom at k = (0, 0.5), but by under 0.1 eV, too little for the method to settle.", "In HSE06, by the DFT code, at the same positions and without spin–orbit coupling, the layer's gap is 3.60 eV, direct or nearly so. The crystal's gap in HSE06 is 3.48 eV."]}, "run_times": {"this_property": ["r²SCAN+rVV10 single point, 11 runs (68 atoms): from 12 s (30 k-points) to 22 s (8 k-points, cell with vacuum) on 16 vCPUs (AMD EPYC), summing to 2.8 min.", "r²SCAN+rVV10 relaxation in a fixed cell, 13 runs (68 atoms): from 34 s (30 k-points, 11 steps) to 1.8 min (6 k-points, cell with vacuum, 26 steps) on 16 vCPUs (AMD EPYC), summing to 15 min.", "r²SCAN+rVV10 single point with band energies, 2 runs (68 atoms, 8 k-points, cell with vacuum): 54 s (bands at 60 k-points) and 66 s (bands at 36 k-points) on 16 vCPUs (AMD EPYC).", "HSE06 single point with band energies, 2 runs (68 atoms): 36 s (18 k-points, bands at 6 k-points) and 49 s (3 k-points, bands at 5 k-points, cell with vacuum) on 32 vCPUs (AMD EPYC).", "Together these used 6.0 vCPU-hours."]}}